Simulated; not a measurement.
{"formula": "CaScMo2O8", "space_group": "I-4", "property": "magnetic ground state among collinear orders", "method": {"name": "r²SCAN+U (U = 2.7 eV on Mo)", "program": "dft", "known_error": "On oxides and halides with a U in our tests, it told rightly whether a magnet has a net moment or is an antiferromagnet in 158 of 184, missed measured ordered moments by 0.3 μB on average, and gave an order to 10 of 11 that really have none. Its competing phases and elements may have used any of our builds. Put on one zero, their energies agreed within 0.13 meV per atom in nine of ten, but about one magnetic run in fifty ended in another state."}, "notes": ["The moments are spins alone, and a site's is that within a sphere whose radius is about 0.4 of its atom's shortest bond. That holds only a third to three quarters of a 4d or 5d ion's spin.", "A label such as Mo2 counts that element's sites, in the structure's order.", "The gap in r²SCAN+U may be too narrow, but a U on Mo or W can also open a gap in a crystal that is really a metal.", "A U can give moments to a compound with one d electron that really has none, as it does the metal SrVO₃, and VO₂, whose ions really pair."], "caution": "Some of these results are doubtful; see the notes after them.", "structure": {"cell": {"a": 5.067, "c": 11.047}, "sites": [["Ca", "2a", 0, 0, 0], ["Sc", "2c", 0, 0.5, 0.25], ["Mo", "2b", 0, 0, 0.5], ["Mo", "2d", 0, 0.5, 0.75], ["O", "8g", 0.1648, 0.2445, 0.4123], ["O", "8g", 0.1895, 0.761, 0.8288]], "relaxed_in": "r²SCAN+U (U = 2.7 eV on Mo)", "starting_structure": "a calculated one from the Alexandria database"}, "values": {"magnetic_order": "antiferromagnetic", "kind_of_order_is_decided_in_this_method": true, "net_moment_μB_per_formula_unit": 0.0, "site_moments_μB": {"Mo2": [0.46, -0.46]}, "list_of_orders": [{"order": "the ground state's order (spins opposed in half of the Mo2–Mo2 pairs at 5.07 Å and half at 6.58 Å)", "energy_meV_per_magnetic_atom": -1.6}, {"order": "parallel spins", "energy_meV_per_magnetic_atom": 0}, {"order": "spins opposed in none of the Mo2–Mo2 pairs at 5.07 Å and all at 6.58 Å", "energy_meV_per_magnetic_atom": 0.3}, {"order": "spins opposed in all of the Mo2–Mo2 pairs at 5.07 Å and half at 6.58 Å", "energy_meV_per_magnetic_atom": 0.8}]}, "ground_state": {"method": "r²SCAN+U", "program": "dft", "energy_above_hull_meV_per_atom": 64}, "notes_on_the_results": {"notes": ["By their coarse meshes of k-points, the list's energies can be several meV off.", "Spins are opposed in half of the Mo2–Mo2 pairs at 5.07 Å and in half at 6.58 Å. The spins form alternating (101) layers, 4.6 Å apart.", "This is the lowest state found from five collinear starts. The list's distances and energies, per magnetic atom, are from rougher runs with fewer k-points, on the structure relaxed from parallel spins. With the full k-points, and relaxed only where that promised a gain, this state lies 1.6 meV per magnetic atom below parallel spins. Relaxing this order promised next to no gain, so its structure is the one to which the parallel start relaxed. The list leaves out the state without moments, which lies at +624. The atoms that count as magnetic here are half of the Mo.", "The electrons with a U may settle in several states, and this is the lowest that a search found in this cell."]}}